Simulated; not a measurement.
{"formula": "Pa2Br8F", "space_group": "Immm", "property": "relaxed structure and formation energy", "method": {"name": "r²SCAN+rVV10", "program": "dft", "known_error": "On compounds of Pa to Cm in our tests, with or without rVV10, it missed over 50 measured formation enthalpies by 0.07 to 0.08 eV per atom and 147 volumes by 2.2% on average. Its competing phases and elements may have used any of our builds. Put on one zero, their energies agreed within 0.13 meV per atom in nine of ten, but about one magnetic run in fifty ended in another state."}, "notes": ["The values with spin–orbit coupling rest on a further run, with no atom moved and the spins started along c. All the others leave it out. With Pa to Cm we haven't tested the coupling's effect on the formation energy against measurement, and it can differ much between functionals and between programs.", "The hull is built from a list of measured and predicted phases of these elements, in the same method. Most of those were relaxed by a learned potential and then loosely by DFT, which in a few left the potential's cell as it was.", "In our tests the cohesive energies of Th to Cm missed by up to 1 eV per atom.", "The states at the Fermi level are averaged over about 0.1 eV.", "A label such as Br1 counts that element's sites, in the structure's order.", "Our list of phases has no other structure of this formula, so none was compared.", "Few compounds of Pa have been made, so a missing competing phase is likelier than usual.", "A partly filled 5f shell has several states in r²SCAN, and a calculation can end in one that is up to 0.1 eV per atom above the lowest, with another gap and another ranking of the magnetic orders.", "The moments on protactinium are the spins alone, without the orbital moment, which opposes the spin and is usually as large or larger. The real moments on protactinium, and their order, may be quite different, or they may vanish.", "Protactinium has no stable isotope, so this crystal is radioactive.", "r²SCAN+rVV10 can give a metal moments that are too large, or that the real one lacks, and can choose the wrong order."], "structure": {"cell": {"a": 5.693, "b": 10.598, "c": 13.758}, "sites": [["Pa", "4i", 0, 0, 0.1645], ["Br", "4i", 0, 0, 0.3574], ["Br", "4j", 0.5, 0, 0.1408], ["Br", "8l", 0, 0.2502, 0.1455], ["F", "2a", 0, 0, 0]], "relaxed_in": "r²SCAN+rVV10", "before_relaxation": {"source": "a calculated one from the Alexandria database", "space_group": "Immm", "cell": {"a": 5.755, "b": 12.19, "c": 15.007}, "sites": [["Pa", "4i", 0, 0, 0.1529], ["Br", "4i", 0, 0, 0.3303], ["Br", "4j", 0.5, 0, 0.1402], ["Br", "8l", 0, 0.2189, 0.142], ["F", "2a", 0, 0, 0]]}}, "values": {"formation_energy_eV_per_atom": -1.799, "energy_above_hull_meV_per_atom": 101, "cohesive_energy_eV_per_atom": 4.21, "band_gap_eV": 0.0, "states_at_fermi_level_per_eV_per_atom": 1.01, "unenhanced_sommerfeld_coefficient_mJ_per_K2_per_mol_of_atoms": 2.39, "density_g_per_cm3": 4.48, "volume_Å3_per_atom": 37.73, "magnetic_order": "antiferromagnetic", "kind_of_order_is_decided_in_this_method": true, "net_moment_μB_per_formula_unit": 0.0, "formation_energy_with_spin_orbit_eV_per_atom": -1.809, "band_gap_with_spin_orbit_eV": 0.0, "states_at_fermi_level_with_spin_orbit_per_eV_per_atom": 1.0, "dimensions_of_bonding": 1, "is_polar": false, "nearest_neighbours_Å": {"Pa–F": 2.26, "Pa–Br": 2.65}, "neighbours": {"Pa": "1 F at 2.26 Å and 5 Br (1 at 2.65, 2 at 2.66 and 2 at 2.87 Å) [PaFBr₅ octahedron, angles 83 to 97°]", "Br1": "1 Pa at 2.65 Å", "Br2": "2 Pa at 2.87 Å (167° apart)", "Br3": "1 Pa at 2.66 Å", "F": "2 Pa at 2.26 Å (180° apart)"}, "lowest_mixture_of_other_formulas": [{"formula": "PaBr5", "space_group": "P2_1/c", "share_of_atoms": 0.485, "formation_energy_eV_per_atom": -1.562, "structure_is_from": "the Materials Project"}, {"formula": "PaBr4", "space_group": "I4_1/a", "share_of_atoms": 0.404, "formation_energy_eV_per_atom": -1.688, "structure_is_by_analogy": true}, {"formula": "Pa2F9", "space_group": "I-43m", "share_of_atoms": 0.111, "formation_energy_eV_per_atom": -4.149, "structure_is_by_analogy": true}], "energy_above_that_mixture_meV_per_atom": 101}, "notes_on_the_results": {"notes": ["DFT reaches this structure both by itself and after a learned potential has taken the relaxation's first steps. No distortion of lower symmetry was looked for, except any that an order of spins or orbitals brings, so the crystal may be unstable against one.", "Through its 5 Br and 1 F, Pa shares corners with 3 Pa (Pa–F/Br–Pa 167 to 180°).", "The strongest bonds, judged by their lengths, form chains, and the shortest contact between those is Br–Br at 3.89 Å.", "The formation energy is relative to tetragonal Pa, solid Br₂ and F₂ molecules.", "The PaBr₄ in the mixture lies 4 meV per atom below a measured form, which is in space group I4_1/amd (COD 1527192).", "Any gap is under 0.05 eV. Its Fermi level lies less than 0.1 eV above a gap of about 1.8 eV, with 2 electrons between them for every 22 atoms, and less than 0.1 eV below a gap of about 0.7 eV, with 2 holes between them for every 22 atoms. r²SCAN puts the filled 5f levels of protactinium too high and the empty ones too low, which can close a gap. Such salts are usually insulators, so the real crystal may well have a gap."]}, "run_times": {"relaxation_and_ground_state": ["The learned potential PET-MAD, first guess at the structure, which DFT may not use (11 atoms): 10 s on 4 vCPUs (Intel Xeon).", "r²SCAN+rVV10 single point, 3 runs (11 atoms): from 14 s (72 k-points, light settings) to 22 s (24 k-points, spin-polarised) on 4 vCPUs (Intel Xeon), summing to 57 s.", "r²SCAN+rVV10 single point, 16 runs (spin-polarised, light settings): from 8 s (11 atoms, 80 k-points) to 27 s (22 atoms, 48 k-points) on 16 vCPUs (Intel Xeon), summing to 4.9 min.", "r²SCAN+rVV10 relaxation, 6 runs (spin-polarised): from 15 s (11 atoms, 45 k-points, 5 steps) to 80 s (22 atoms, 128 k-points, 2 steps) on 16 vCPUs (Intel Xeon), summing to 3.4 min.", "r²SCAN+rVV10 single point with band energies (22 atoms, 128 k-points, bands at 112 k-points, spin-polarised): 55 s on 16 vCPUs (Intel Xeon).", "r²SCAN+rVV10 single point with density of states (22 atoms, 30 k-points, 240-point k-mesh for the density of states, spin-polarised): 95 s on 16 vCPUs (Intel Xeon).", "r²SCAN+rVV10+SOC single point with density of states (22 atoms, 30 k-points, 240-point k-mesh for the density of states): 24 min on 16 vCPUs (Intel Xeon).", "Together these used 9.4 vCPU-hours."]}}